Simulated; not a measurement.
{"formula": "LiMgPd4Sn2", "space_group": "R-3m", "property": "plasma frequency and Fermi velocity", "method": {"name": "r²SCAN", "program": "The DFT code and BoltzTraP2 26.3.1", "known_error": "In our tests on 28 metals, its plasma frequencies missed the measured ones by 13% in the median and were mostly too high, most of all in the magnets Fe and FeSn, at 1.7 and 2.6 times the measured."}, "notes": ["BoltzTraP2 interpolated the bands from 8570 irreducible k-points. The sums over the Fermi surface are at 300 K, without spin–orbit coupling. The plasma frequency is Drude's, unscreened. All electrons are taken to have one mean free path λ, which isn't calculated. Correlations that make electrons heavier are left out."], "structure": {"cell": {"a": 4.507, "c": 22.114}, "sites": [["Li", "3a", 0, 0, 0], ["Mg", "3b", 0, 0, 0.5], ["Pd", "6c", 0, 0, 0.1259], ["Pd", "6c", 0, 0, 0.3761], ["Sn", "6c", 0, 0, 0.2527]], "relaxed_in": "r²SCAN", "starting_structure": "a calculated one from the Alexandria database"}, "values": {"plasma_frequency_eV": 7.0, "rms_fermi_velocity_1e5_m_per_s": 9.28, "resistivity_times_mean_free_path_1e-16_ohm_m2": 9.73, "lowest_plasma_frequency_eV": 6.64, "highest_plasma_frequency_eV": 7.17, "resistivity_times_mean_free_path_along_best_axis_1e-16_ohm_m2": 9.32, "resistivity_times_mean_free_path_along_worst_axis_1e-16_ohm_m2": 10.7}, "ground_state": {"method": "r²SCAN", "program": "dft", "energy_above_hull_meV_per_atom": 0, "magnetic_order": "none"}, "notes_on_the_results": {"notes": ["The plasma frequency is 7.17 eV in the ab plane and 6.64 along c, with a root mean square of 7.00. On their own k-mesh, these sums have 0.35 states per eV and atom at the Fermi level.", "The resistivity times λ is 9.32 × 10⁻¹⁶ Ω m² in the ab plane and 10.7 along c, with a harmonic mean of 9.73."]}, "run_times": {"this_property": ["r²SCAN single point with band energies, 2 runs (8 atoms, 392 k-points): 24 s (bands at 58 k-points) and 26 s (bands at 169 k-points) on 4 vCPUs (Intel Xeon).", "r²SCAN single point with band energies, 15 runs (8 atoms, 392 k-points): from 10 s (bands at 396 k-points) to 39 s (bands at 1,428 k-points) on 16 vCPUs, summing to 5.7 min.", "BoltzTraP2, band interpolation and Boltzmann transport, 5 runs (8 atoms, 5 bands): from 12 s (58 irreducible k-points) to 59 s (2,891 irreducible k-points) on 4 vCPUs (Intel Xeon), summing to 2.0 min.", "BoltzTraP2, band interpolation and Boltzmann transport (8 atoms, 5 bands, 8,570 irreducible k-points): 4.8 min on 32 vCPUs (AMD EPYC).", "Together these used 4.3 vCPU-hours."]}}